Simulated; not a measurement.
{"film": "amorphous In–Zn oxide (In:Zn = 2:1)", "defect": "one added H", "method": "Plane-wave PAW DFT in VASP 6.6.1, with the potentials In_d, Ga_d_GW, Zn, O and H, at 450 eV, in a periodic amorphous cell of about 72 metal atoms, made self-consistent at the one k-point (¼, ¼, ¼). Each run begins with a rough one in PBEsol, which in a charged cell gives a BRMIX warning, as it starts from neutral atoms. Every run is a single point at a structure that r²SCAN relaxed in our DFT code, in a cell that a learned potential had quenched. A defect's structure is a minimum from a search about one site. It needn't be the lowest there, nor its charge the stable one. The cell has one defect for about 100 O, and a uniform background cancels any charge. Its O are matched to the perfect film's by the least movement, which also names any vacant site, and a distance from the defect is from the nearest of that site and its H. r²SCAN and LAK are meta-GGAs, and HSE06 is a screened hybrid. A quadrupole coupling, as NMR sees it, is C_Q = eQV_zz/h, where V_zz is the largest principal value in size of the electric field gradient at the nucleus, with the atoms at rest and no spin. η is that tensor's asymmetry, from 0 to 1, and near 1 the sign of C_Q means little. Q is 2.85783 for ²H, −25.58 for ¹⁷O, 772 for ¹¹⁵In, 107 for ⁷¹Ga and 122 for ⁶⁷Zn, in mb (Pyykkö, Mol. Phys. 116, 1328, 2018), the last good to 8%. The cores are frozen, so their polarisation is left out. The atoms described are any H, any hydroxyl's O, the nearest metal to any H on metal and, where electrons are trapped, the nearby metal or pair of metals whose spheres gain most s electrons in r²SCAN. Beside an H, those must also match the metals that hold the electrons in our DFT code. If that leaves no O or no metal, the most changed one is added, which is that within 4 Å whose 1s level the defect moves most, up or down. In, Ga and Zn count as bonded to O within 2.65, 2.35 and 2.5 Å, and to H within 2.45, 2.2 and 2.25, and H to O within 1.3.", "film's_making": "The film is modelled by 8 cubic, periodic and stoichiometric cells of 168 atoms, with no surface and no hydrogen of their own. A learned potential cooled each from a melt, at 30 K/ps from 1,900 to 700 K, at no pressure. Most compositions were cooled more slowly, but those like this one then tend to crystallise. r²SCAN relaxed the cells to zero pressure, though a cube keeps a shear stress of about 1 GPa, and aged them: it put a vacancy (neutral, and +2) or a proton at each O, or a hydride beside each metal atom, relaxed, undid that and relaxed again, and kept any form that was over 0.04 eV lower with no O–O or metal–metal bond. A wider search can still find lower ones. A sputtered or ALD film isn't made so, and its structure may differ.", "known_errors": "Against PySCF's r²SCAN with all electrons in 11 small molecules, the gradients at In, Ga and Zn were on average 10 to 12% too small with the usual potentials, and 2 to 4% with semicore ones, which free the next s and p shells. With either they were about 4% too small at O, and 3% too large at H. In four cells of amorphous InGaZnO₄, semicore potentials raised In's by 10%, Ga's by 9% and Zn's by 4%. No value here is corrected for that. In five defects' cells with the usual potentials, a cutoff of 600 eV or four k-points moved an element's in r²SCAN by under 1% on average. No larger cell was tried, and no second code has repeated a film.", "lab_check": "Against seven measured couplings of Zn, Ga and O in crystalline oxides and hydroxides, r²SCAN's median miss was 20%, which misses our bar of 15%, LAK's 20% and HSE06's 18%. r²SCAN's were 20 to 26% too small at three Ga, 43% at the one Zn, and up to 17% too large at three O. With semicore potentials, which we tried afterwards, its median miss was 18%. We found none at In or H, or in a film.", "series": "Quadrupole couplings: added H atoms in amorphous In–Zn oxide (In:Zn = 2:1)", "cell": {"name": "cell 3, site 156", "atoms_with_no_defect": "In48 Zn24 O96", "side_Å": 13.03, "film's_density_g/cm³": 6.48}, "charge": "−1", "hydrogen_is": "H on metal", "atoms_within_4_Å_of_the_defect_or_described_below,_by_their_numbers_in_this_cell,_xyz_in_Å": "H 168: 0.00 0.00 0.00; Zn 50: 0.38 -0.95 1.50; In 31: -1.22 0.96 -1.02; Zn 48: 2.13 0.54 -0.53; O 130: 1.32 -0.24 -2.13; O 143: 2.28 -0.89 0.99; O 151: -2.71 -0.40 -0.32; Zn 63: 0.39 -1.91 -2.15; O 164: 0.30 0.43 2.87; O 156: -1.93 2.12 0.72; O 116: -1.06 -2.19 1.75; O 72: 2.25 2.08 0.63; O 99: -0.17 2.80 -1.43; O 98: -1.06 -2.97 -1.43; In 18: -2.40 -2.49 0.15; Zn 70: 1.74 1.79 2.60; In 21: -1.30 1.97 2.82; O 155: 1.66 -3.28 -1.02; Zn 69: -3.62 0.92 1.06; O 158: -2.14 1.71 -2.84; O 121: -0.92 -1.27 -3.65", "about_this_form": ["The perfect film here is a lower form of the cell, to which the search for this defect led.", "This form came from a search for H on metal, which usually isn't the lowest at this charge: in r²SCAN a hydroxyl beside a metal–metal bond is often lower."], "nuclei": [{"nucleus": "²H of atom 168", "is": "an H on metal", "neighbours_(and_how_many_O_each_metal_has)": "Zn at 1.81 Å (3 O), In at 1.85 Å (4 O); nearest O at 2.52 and 2.64 Å", "C_Q_MHz": {"r²SCAN": 0.059, "LAK": 0.061, "HSE06": 0.062}, "η": {"r²SCAN": 0.23, "LAK": 0.23, "HSE06": 0.22}}, {"nucleus": "¹⁷O of atom 130", "is": "the most changed O within 4 Å", "neighbours_(and_how_many_O_each_metal_has)": "Zn at 1.91 Å (5 O), Zn at 1.96 Å (4 O), In at 2.12 Å (5 O)", "from_the_defect_Å": 2.52, "in_the_perfect_film": "Zn at 1.98 Å (4 O), Zn at 2.02 Å (5 O), Zn at 2.08 Å (4 O), In at 2.10 Å (5 O)", "moved_from_there_Å": 1.8, "in_the_perfect_film_in_r²SCAN": {"C_Q_MHz": 1.87, "η": 0.61}, "C_Q_MHz": {"r²SCAN": 2.65, "LAK": 2.39, "HSE06": 2.84}, "η": {"r²SCAN": 0.49, "LAK": 0.53, "HSE06": 0.52}}, {"nucleus": "⁶⁷Zn of atom 50", "is": "the nearest metal to an H on metal", "neighbours": "O at 1.92, 1.95 and 1.97 Å; H at 1.81 Å; nearest metal Zn at 3.06 Å", "from_the_defect_Å": 1.81, "in_the_perfect_film": "O at 1.93, 1.98, 2.01 and 2.08 Å; nearest metal Zn at 2.86 Å", "moved_from_there_Å": 0.18, "in_the_perfect_film_in_r²SCAN": {"C_Q_MHz": 24.7, "η": 0.58}, "C_Q_MHz": {"r²SCAN": 27.1, "LAK": 27.1, "HSE06": 27.5}, "η": {"r²SCAN": 0.6, "LAK": 0.6, "HSE06": 0.65}}], "other_atoms_within_4_Å": {"columns": "the atom (and its neighbours), its distance from the defect in Å, C_Q in MHz in the perfect film in r²SCAN, the same here in r²SCAN, LAK and HSE06, and η here in r²SCAN", "rows": ["In 31 (4 O and 1 H, was 5 O) 1.85 178 263 263 278 0.55", "Zn 48 (4 O) 2.26 27.4 26.3 26.7 26.6 0.89", "O 143 (In2Zn2) 2.64 1.30 1.51 1.40 1.62 0.81", "O 151 (In3Zn) 2.76 -2.22 -2.33 -2.21 -2.50 0.58", "Zn 63 (5 O) 2.90 8.5 -22.3 -22.6 -23.6 0.52", "O 164 (In2Zn2) 2.92 -0.74 -0.71 -0.74 0.75 0.83", "O 156 (In3Zn) 2.96 2.96 3.07 2.87 3.27 0.70", "O 116 (InZn2) 3.00 -2.38 -2.76 -2.67 -2.80 0.51", "O 72 (InZn3) 3.13 1.96 2.06 1.92 2.21 0.37", "O 99 (In4) 3.15 2.14 2.12 1.93 2.23 0.01", "O 98 (In3Zn) 3.46 2.12 1.56 1.34 1.75 0.44", "In 18 (6 O) 3.47 228 -182 -180 -194 0.98", "Zn 70 (4 O) 3.61 -20.9 -20.4 -20.7 -21.2 0.99", "In 21 (6 O) 3.68 -80 -69 -70 -72 0.38", "O 155 (In3Zn) 3.81 -2.72 2.93 2.80 3.09 0.94", "Zn 69 (5 O) 3.89 -19.3 15.7 16.1 16.0 0.61", "O 158 (In3Zn) 3.95 -2.27 -2.46 -2.44 -2.49 0.79", "O 121 (In3Zn) 3.97 2.29 2.38 2.16 2.59 0.62"]}, "run_times": ["r²SCAN ground state, with core levels and field gradients, in VASP, 2 runs (168 to 169 atoms): 611 to 729 s each on 16 vCPUs (AMD EPYC, Intel Xeon).", "LAK ground state, with core levels and field gradients, in VASP (169 atoms): 570 s on 16 vCPUs (Intel Xeon).", "HSE06 ground state, with core levels and field gradients, in VASP (169 atoms): 2,130 s on 16 vCPUs (Intel Xeon)."]}